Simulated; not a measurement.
{"formula": "Na3BP2", "space_group": "P2_1/c", "property": "spin–orbit splittings at the band edges", "method": {"name": "r²SCAN with spin–orbit coupling", "program": "dft", "known_error": "In our tests on 11 semiconductors with no atom heavier than tellurium, r²SCAN's split-off energies were typically 5% under the measured ones (in Carrier and Wei, arXiv:cond-mat/0403409), while its gaps are usually too narrow, and its spin splittings have had only one test against measurement (Sakano et al., arXiv:1205.3005)."}, "notes": ["The bands, and so the gap, were made self-consistent with spin–orbit coupling, with no atom moved.", "The crystal has an inversion, which with time reversal keeps every level twofold, so no band's spins are split.", "Coordinates of k are in the reciprocal axes of the conventional cell.", "The remaining notes are on the crystal's structure and ground state.", "The gap in r²SCAN is typically 20 to 30% too narrow, by our tests."], "values": {"r²SCAN_gap_without_the_coupling_eV": 2.3, "r²SCAN_gap_with_the_coupling_eV": 2.3, "valence_top_at": "zone-boundary point k = (0.5, 0, 0)", "conduction_bottom_at": "near k = (0.27, 0, −0.15)", "valence_spin_splitting_meV": 0, "valence_spin_splitting_coefficient_α_eV_Å": 0, "conduction_spin_splitting_meV": 0, "conduction_spin_splitting_coefficient_α_eV_Å": 0}, "structure": {"cell": {"a": 6.97, "b": 9.227, "c": 9.112, "beta": 110.91}, "sites": [["Na", "4e", 0.2226, 0.0258, 0.3898], ["Na", "4e", 0.2417, 0.0676, 0.9761], ["Na", "4e", 0.2628, 0.7144, 0.1823], ["B", "4e", 0.226, 0.1715, 0.6821], ["P", "4e", 0.002, 0.7241, 0.3644], ["P", "4e", 0.4475, 0.0605, 0.732]], "relaxed_in": "r²SCAN", "starting_structure": "a measured one from the Crystallography Open Database"}, "ground_state": {"method": "r²SCAN", "program": "dft", "energy_above_hull_meV_per_atom": 6, "magnetic_order": "none"}, "notes_on_the_results": {"notes": ["Without the coupling, neither edge is a threefold level that lies clear of the other bands, so no split-off energy is given.", "The remaining notes are on the crystal's structure and ground state.", "An estimate puts this formula's other structure higher. It rests on a stored DFT result in the DFT code's r²SCAN+rVV10, shifted by a fit to the scale of the DFT code's r²SCAN. Only the shift depends on a structure that a learned potential relaxed."]}, "run_times": {"this_property": ["r²SCAN+SOC single point with band energies (24 atoms, 20 k-points, with a search for the band edges over many further k-points): 26 s on 16 vCPUs (AMD EPYC)."]}}